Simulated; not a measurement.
{"film": "amorphous In–Ga–Zn oxide (In:Ga:Zn = 4:1:1)", "defect": "one added H", "series": "Added H atoms in amorphous In–Ga–Zn oxide (In:Ga:Zn = 4:1:1), from site to site", "method": "Plane-wave PAW DFT in our DFT code, at the one k-point (¼, ¼, ¼) and at the film's own fixed lattice. r²SCAN found the structures, with the middle of a smooth cutoff at 330 eV in the searches and then at 540 eV. HSE06, DD-PBE0 and HISS are single points at those structures, at 510 eV. DD-PBE0 has 1/ε∞ = 0.257 of exact exchange, by the film's calculated ε∞, and HISS is a double range-separated hybrid. An even number of electrons was relaxed without spin, and then tested for a lower magnetic state in r²SCAN, but in the hybrids only at saddles with a narrow gap. \"HSE06, relaxed\" is no single point, but has each structure converged again in HSE06. At each charge DFT relaxed starting structures about the site, and for a full shell that stayed there a learned potential proposed more. The lowest form at the site was taken, which needn't be the lowest in the cell. Where hops were searched, it then settled, step by step, into any lower minimum that it reaches with its electrons kept, either over less than 0.2 eV or, if that minimum is no hop away, by a way no higher than its lowest hop. Values are for the settled form unless they say otherwise. H was searched throughout one sphere, of radius 3.5 Å about an O, so its forms lie at different places. At +1 it's a hydroxyl. At −1 it was searched as H⁻ on metal, and separately as a hydroxyl beside two electrons that metals trap within 4.2 Å of the H, and a level takes the lower of those in each method unless it says otherwise. That second search mostly began by drawing two metals together as the O between them made way. It had no learned potential, hops or settling, so how fast its form arises is unknown, and charge 0 wasn't started from it. A formation energy has the Fermi level at the conduction edge, counts O from ½O₂ and H from ½H₂ at rest, and has Kumagai and Oba's correction for a charge's images. A level (q/q′) is the Fermi level at which those charges tie. Levels are counted from the same method's conduction edge in the perfect cell, with its atoms at rest, so a negative one is in the gap and a positive one in the band. That edge is at Γ, from a 2×2×2 mesh. Electrons that spread over more than a quarter of the atoms are the band's, and give no value. Atoms' shares and charges, lengths and harmonic wavenumbers are r²SCAN's. A free energy adds the ideal gas and three modes for each atom that comes or goes, and no other change in the film's vibrations or edges. To see whether the glass itself had relaxed, each full shell's form was undone, with any missing O put back in the best of up to 25 holes. A form one hop away wasn't, and may include such a gain. It's the end of one of the lowest few hops, and others may end lower. In, Ga and Zn count as bonded to O within 2.65, 2.35 and 2.5 Å, and to H within 2.45, 2.2 and 2.25. A bond to O is broken or made if it passes that by 0.15 Å on both sides. Coordinates are in Å from the O, the vacant site, the H or the middle of two H.", "film's_making": "The film is modelled by 7 cubic, periodic and stoichiometric cells of 174 atoms, with no surface and no hydrogen of their own. A learned potential cooled each from a melt, at 10 K/ps from 1,900 to 700 K, at no pressure. 1 more of this film's cells was dropped for beginning to crystallise. r²SCAN relaxed the cells to zero pressure, though a cube keeps a shear stress of about 1 GPa, and aged them: it put a vacancy (neutral, and +2) or a proton at each O, or a hydride beside each metal atom, relaxed, undid that and relaxed again, and kept any form that was over 0.04 eV lower with no O–O or metal–metal bond. A wider search can still find lower ones. A sputtered or ALD film isn't made so, and its structure may differ.", "known_errors": "At 34 sites r²SCAN's search was repeated with twice the effort and another seed. Of their 60 forms, 49 kept their energy within 0.05 eV. Seven came out lower, by up to 0.4 eV (about 30% of r²SCAN's gap), and four higher, by up to 0.75. Forms in five compositions were relaxed again in cells eight times as large, in r²SCAN at the lower cutoff and with no new search. Some bare vacancies then gave their electrons to the band, and fell by 0.4 to 1.5 eV (30% of r²SCAN's gap or more), so the small cell can hold forms that a film wouldn't. They were all three neutral ones whose filled level lay within 0.3 eV of the conduction edge, three of 13 from there to 0.7, and seven of nine at +1 within 0.6, but none of 13 deeper forms. With electrons kept at the defect, 39 levels moved by 0.05 eV (root mean square; 4% of that gap), and 81 formation energies by 0.06, but 20 others, in which more than five atoms move over 0.5 Å, by 0.18 (15%). At the same structures, 16 r²SCAN levels differed in VASP by 0.04 eV, and 40 formation energies by 0.07 (root mean squares; 3 and 5% of the gap). From each method's conduction edge, 29 levels lay on average 0.57 eV higher in r²SCAN than in the RPA with G₀W₀'s edge, and 0.40 higher in HSE06 (19 and 14% of G₀W₀'s gap). DD-PBE0's and HISS's differed from the RPA's by 2 and 5% of it (root mean squares), though their gaps are 17% wider. Those tests were made before the hydroxyl was searched at −1. With about twice the starts its energy stayed within 0.05 eV at 17 of 24 sites, fell at six, by up to 0.3 eV (about 25% of r²SCAN's gap), and rose at one, by 0.4. A site then also starts from the whole cell's other minima, which lowered about one in eight, by a median of 0.3 eV and up to 1.2. Others may be missed by as much. In cells eight times as large, 20 forms with two electrons trapped beside one H were relaxed again too. Five of the nine whose filled level lay over r²SCAN's conduction edge or within 0.3 eV of it gave them to the band, but none of 11 deeper ones. With their electrons kept, their levels moved by 0.05 eV (root mean square; 3% of r²SCAN's gap). With the hydroxyl, 13 r²SCAN levels differed in VASP by 0.02 eV (2% of the gap), and 11 lay on average 0.57 eV over the RPA's, HSE06's 0.36 over, DD-PBE0's 0.04 under and HISS's 0.06 over (19, 12, 1 and 2% of G₀W₀'s gap). The correction for images puts its whole charge at the H, which by a model of two point charges lowers its level by about 0.02 eV.", "lab_check": "We found no measured thermodynamic level or formation energy of this defect in an amorphous film, so those and their trends with composition are unchecked. r²SCAN and HSE06 make H a shallow donor in crystalline ZnO, In₂O₃ and β-Ga₂O₃, as H or muonium is observed to be, while DD-PBE0 and HISS put its (+1/−1) level 0.3 eV under β-Ga₂O₃'s conduction edge. In dense amorphous InGaZnO₄ each method makes the lowest H⁺ stabler than the lowest H⁻ up to the conduction edge, in all eight cells, and in HSE06 no neutral atom was stable at any of 58 sites, as measured carriers and muons imply. A hydroxyl beside two trapped electrons, which was searched after that check, is stabler than the cell's lowest H⁺ at the edge in one of them in DD-PBE0 and HISS, and in none in r²SCAN or HSE06. With no bar set, H⁻'s filled level there (at the 50 or so sites where it stood out from the valence band) was on average 27% shallower in HSE06 than a measured state that grows with H but may be OH's, and 3 to 6% deeper in HISS and DD-PBE0. Five of hydrogen's harmonic wavenumbers in crystalline ZnO and In₂O₃ were 5.3% from measured ones in r²SCAN (root mean square, with the stretches' anharmonicity taken out), which just misses our bar of 5%. HSE06's gap of amorphous InGaZnO₄ is 21% under measured ones, and DD-PBE0's and HISS's are 8 to 9% over.", "cell": {"atoms": "In48 Ga12 Zn12 O102", "side_Å": 13.05, "film's_density_g/cm³": 6.37}, "site": "cell 4, site 168, an O that was chosen at random, apart from its cell's others", "cell's_gap_eV": {"r²SCAN": 1.27, "HSE06": 2.29, "DD-PBE0": 3.04, "HISS": 3.21, "HSE06, relaxed": 2.35}, "calculated_static_permittivity_in_the_correction": 14.0, "charges": [{"charge": "+1", "starting_structures": "56, of which 9 went to another place or bonding", "hydrogen_is": "a hydroxyl", "hydrogen": [{"nearest_O_Å": 0.993, "next_O_Å": 1.77, "between_those_O_Å": 2.69, "nearest_O's_metals": "Ga at 2.00 Å (6 O), In at 2.18 Å (6 O), In at 2.51 Å (6 O)", "Bader_charge_e": 0.61}], "from_the_chosen_site_Å": 3.22, "film's_change": {"furthest_move": "O by 0.54 Å", "move_over_0.5_Å": "1 O"}, "atoms_within_3.5_Å_xyz": "H 0.00 0.00 0.00; O 0.18 0.57 0.79; O 0.47 -0.90 -1.44; Ga 1.32 2.06 0.08; O -1.56 1.26 -1.42; In 2.20 -1.28 -0.29; In -1.67 1.71 0.94; O 2.77 0.67 0.34; O 1.13 1.91 -1.88; O -2.68 -0.10 1.15; In -0.21 0.46 -2.90; Ga -0.18 -2.72 -1.64; In 1.99 0.25 2.49; O -0.26 3.23 0.19; O 0.97 -3.15 -0.22; O 2.04 -1.80 1.90; In -2.98 -1.79 -0.01", "H's_wavenumbers_cm⁻¹": [3173, 1082, 999], "formation_energy_eV": {"r²SCAN": -1.3, "HSE06": -1.19, "DD-PBE0": -0.87, "HISS": -0.88, "HSE06, relaxed": -1.15}, "of_which_the_images'_correction_in_r²SCAN_eV": 0.1, "to_add_for_a_free_energy_eV": {"for its H, against 0.05 bar of H₂": {"100 °C": 0.44, "250 °C": 0.57}}}, {"charge": "0", "searched_without": "any start from the hydroxyl beside trapped electrons, which with one electron may be a form too, and the lowest", "starting_structures": "2, of which 2 gave electrons to the conduction band", "no_form": "r²SCAN found none here, and the hybrids weren't tried."}, {"charge": "−1", "searched_as": "H⁻ on metal", "starting_structures": "45, of which 1 went to another place or bonding and 17 gave electrons to the conduction band", "hydrogen_is": "H on metal", "hydrogen": [{"nearest_O_Å": 2.563, "its_metals": "In at 1.77 Å (4 O)", "Bader_charge_e": -0.39}], "from_the_chosen_site_Å": 2.43, "film's_change": {"furthest_move": "Zn by 1.42 Å", "move_over_0.5_Å": "1 Zn, 4 O and 2 In", "bonds_broken": "6 In–O, 1 Ga–O and 2 Zn–O", "bonds_made": "4 In–O and 3 Zn–O"}, "atoms_within_3.5_Å_xyz": "H 0.00 0.00 0.00; In 1.01 -0.88 1.15; In 0.36 1.79 -1.68; O -2.04 -1.24 0.93; O 0.32 -0.16 -2.56; O 1.80 1.90 -0.16; In -0.96 -1.88 -1.97; O -0.07 -0.16 2.89; O 2.90 -1.06 0.13; O 0.92 -2.62 -1.57; Zn 3.19 0.69 -0.57; O -2.79 1.82 -0.27; O 1.06 -3.00 1.35; Zn -1.72 -1.25 2.77", "H's_wavenumbers_cm⁻¹": [1545, 714, 511], "highest_filled_Kohn–Sham_level_with_over_8%_on_H,_where_near_or_over_the_valence_edge_eV": {"r²SCAN": -0.78, "HSE06": -1.69, "DD-PBE0": -2.44, "HISS": -2.53, "HSE06, relaxed": -1.73}, "formation_energy_eV": {"r²SCAN": 1.4, "HSE06": 1.16, "DD-PBE0": 0.81, "HISS": 0.54, "HSE06, relaxed": 1.12}, "of_which_the_images'_correction_in_r²SCAN_eV": 0.11}, {"charge": "−1", "searched_as": "a hydroxyl beside two trapped electrons", "starting_structures": "94, of which 55 gave electrons to the conduction band, 4 trapped their charge elsewhere in the film and 8 went to another place or bonding", "hydrogen_is": "a hydroxyl", "hydrogen": [{"nearest_O_Å": 0.98, "next_O_Å": 2.68, "between_those_O_Å": 3.04, "nearest_O's_metals": "In at 2.18 Å (6 O), In at 2.21 Å (6 O)", "Bader_charge_e": 0.49}], "trapped_electrons": {"of_the_highest_filled_level": "Zn with 4 O has 14% (and gains 0.31 e), In with 4 O has 14% (and gains 0.53 e)", "closest_of_those_metals": "Zn–In at 2.57 Å, against 3.03 in the perfect film"}, "from_the_chosen_site_Å": 3.21, "film's_change": {"furthest_move": "Zn by 1.08 Å", "move_over_0.5_Å": "1 Zn and 3 O", "bonds_broken": "1 In–O, 1 Ga–O and 2 Zn–O", "bonds_made": "1 In–O and 2 Zn–O"}, "atoms_within_3.5_Å_xyz": "H 0.00 0.00 0.00; O 0.76 0.00 -0.62; In -1.86 0.96 1.02; Zn -0.50 -0.93 2.13; In 2.44 -0.10 0.76; O 1.20 0.52 2.34; In 0.33 -1.34 -2.32; O -1.59 2.44 -0.47; O -0.79 -2.78 1.19; O -1.50 -0.25 -2.78; O -3.13 -0.76 0.09; In 1.45 2.19 -2.08", "H's_wavenumbers_cm⁻¹": [3332, 892, 636], "trapped_electrons'_Kohn–Sham_level_eV": {"r²SCAN": 0.31, "HSE06": -0.07, "DD-PBE0": -0.73, "HISS": -0.41, "HSE06, relaxed": -0.43}, "formation_energy_eV": {"r²SCAN": 0.45, "HSE06": 0.22, "DD-PBE0": -0.1, "HISS": -0.12, "HSE06, relaxed": 0.14}, "of_which_the_images'_correction_in_r²SCAN_eV": 0.09, "to_add_for_a_free_energy_eV": {"for its H, against 0.05 bar of H₂": {"100 °C": 0.42}}, "relaxed_at_+1,_in_r²SCAN_at_the_lower_cutoff": {"over_the_form_given_at_+1_eV": 0.39, "film's_furthest_atom_from_its_first_place_Å": 1.21}}], "level_(+1/−1)_from_the_conduction_edge_eV": {"r²SCAN": 0.88, "HSE06": 0.7, "DD-PBE0": 0.39, "HISS": 0.38, "HSE06, relaxed": 0.64}, "that_level_with_each_form_at_−1_eV": {"searched as H⁻ on metal": {"r²SCAN": 1.35, "HSE06": 1.17, "DD-PBE0": 0.84, "HISS": 0.71, "HSE06, relaxed": 1.13}, "searched as a hydroxyl beside two trapped electrons": {"r²SCAN": 0.88, "HSE06": 0.7, "DD-PBE0": 0.39, "HISS": 0.38, "HSE06, relaxed": 0.64}}, "stable_charge_at_the_conduction_edge,_before_any_hop": {"r²SCAN": "+1", "HSE06": "+1", "DD-PBE0": "+1", "HISS": "+1", "HSE06, relaxed": "+1"}, "those_methods_agree_on_it": true, "notes": ["In the first form at −1, the film doesn't go back once the defect is undone, but in r²SCAN stays 0.40 eV over where it began.", "In the second form at −1, in r²SCAN and HSE06, the highest filled level lies over the conduction edge or within 0.3 eV of it, so in a larger cell the band may take its electrons.", "In the second form at −1, the film doesn't go back once the defect is undone, but in r²SCAN stays 0.31 eV over where it began."], "note_on_the_runs": "A run of rough relaxations has up to four, with the time of all and the steps of the longest.", "run_times": ["rough r²SCAN relaxations of a search, in our DFT code, 33 runs (174 to 175 atoms): 46 to 611 s each on 8 vCPUs (AMD EPYC, Intel Xeon).", "relaxations with a learned potential, and not DFT, 2 runs (175 atoms): 8 to 12 s each on one shared H100.", "r²SCAN relaxation and single point, in our DFT code, 5 runs (174 to 175 atoms): 171 to 642 s each on 8 vCPUs (AMD EPYC, Intel Xeon).", "single points in HSE06, DD-PBE0, HISS, with the search for lower states, in our DFT code, 3 runs (174 to 175 atoms): 40 to 59 s each on one H200.", "HSE06 relaxation and single point, in our DFT code, 3 runs (174 to 175 atoms): 21 to 23 s each on one H200.", "r²SCAN force constants by finite differences, in our DFT code, 3 runs (175 atoms): 293 to 483 s each on 8 vCPUs (AMD EPYC).", "the molecule H₂ in each method, in our DFT code (2 atoms): 136 s on one H200.", "rough r²SCAN relaxations of a search, in our DFT code, 26 runs (174 to 175 atoms): 101 to 1,499 s each on 4 vCPUs (AMD EPYC, Intel Xeon).", "single points in HSE06, DD-PBE0, HISS, with the search for lower states, in our DFT code (175 atoms): 49 s on one H100.", "HSE06 relaxation and single point, in our DFT code (175 atoms): 25 s on one H100.", "r²SCAN relaxation and single point, in our DFT code (174 atoms): 15 s on one H200.", "single points in r²SCAN, HSE06, DD-PBE0, HISS, with the search for lower states, in our DFT code (174 atoms): 136 s on one H200.", "single points in HSE06, with the search for lower states, in our DFT code (174 atoms): 38 s on one H200."]}